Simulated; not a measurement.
{"formula": "WOF4", "space_group": "P-1", "property": "relaxed structure and ground state", "method": {"name": "r²SCAN+D3", "program": "dft", "in_general": "The crystal is relaxed with density functional theory in a plane-wave PAW code, using r²SCAN+D3, with spin. That is r²SCAN, a meta-GGA functional, with the D3(BJ) correction for dispersion forces. DFT starts from a learned potential's guess (PET-MAD or PET-OMat) where that lies near the starting structure, and from the starting structure too where the guess goes far. A few collinear magnetic orders are tried wherever a moment survives, and the relaxation keeps the starting symmetry unless such an order lowers it. All this is at 0 K, for perfectly ordered crystals, without zero-point energy, spin–orbit coupling or a Hubbard U. D3 adds an attraction between pairs of atoms, whose strength goes by their elements and their numbers of neighbours. It is used with Becke–Johnson damping and without its three-body term. D4 has one, but its pair terms differ too, since they depend on charges and have other fitted numbers. In the binding between layers, chains or molecules, that difference outweighed the triples in about half of 38 crystals that we compared. For some elements the pairs' strength can change abruptly with the number of neighbours, which put steps of up to 75 meV per atom in the energies of their measured crystals as we scaled the cells. Such steps turned up with Cr, Mn, Fe, Co, Ni, Ge, Mo, Tc, Ru, Pd, In, Sn, W, Re, Tl and Pb, though seldom with some of them.", "caveats": ["The real crystal has rings of four W joined through F, with O and F mixed on outer sites. This is an ordered model of it, in P-1."]}, "notes": ["The dispersion term of r²SCAN+D3 can change abruptly with an atom's number of neighbours. As we scaled measured crystals' cells, this put steps of up to 8 meV per atom in the energies of some with W. We didn't check this crystal or its elements' references for such a step. One could make its cell and energy wrong."], "caution": "Some of these results are doubtful; see the notes after them.", "values": {"volume_Å3_per_atom": 13.97, "density_g_per_cm3": 5.47, "formation_energy_eV_per_atom": -2.769, "band_gap_eV": 4.91, "least_direct_gap_eV": 4.91, "magnetic_order": "none"}, "structure": {"cell": {"a": 4.985, "b": 8.556, "c": 8.578, "alpha": 112.52, "beta": 93.97, "gamma": 94.15}, "sites": [["W", "2i", 0.0211, 0.1955, 0.2759], ["W", "2i", 0.2696, 0.7211, 0.2458], ["O", "2i", 0.1351, 0.1697, 0.0899], ["O", "2i", 0.3759, 0.5328, 0.2201], ["F", "2i", 0.0882, 0.3435, 0.8449], ["F", "2i", 0.1141, 0.5981, 0.6688], ["F", "2i", 0.1292, 0.7767, 0.4629], ["F", "2i", 0.1146, 0.9864, 0.292], ["F", "2i", 0.3255, 0.2996, 0.4259], ["F", "2i", 0.3258, 0.9128, 0.7908], ["F", "2i", 0.3538, 0.7422, 0.0497], ["F", "2i", 0.4327, 0.1304, 0.6339]], "relaxed_in": "r²SCAN+D3", "starting_structure": "a guess, made by exchanging O and F in an entry of the Crystallography Open Database", "before_relaxation": {"space_group": "P-1", "cell": {"a": 5.15, "b": 8.676, "c": 8.676, "alpha": 112.42, "beta": 93, "gamma": 93}, "sites": [["W", "2i", 0, 0.2059, 0.2941], ["W", "2i", 0.2649, 0.7368, 0.2368], ["O", "2i", 0.1081, 0.1684, 0.1078], ["O", "2i", 0.3448, 0.5554, 0.228], ["F", "2i", 0.0782, 0.3331, 0.8331], ["F", "2i", 0.1081, 0.6078, 0.6684], ["F", "2i", 0.1285, 0.7816, 0.4734], ["F", "2i", 0.1285, 0.9734, 0.2816], ["F", "2i", 0.3103, 0.2844, 0.4224], ["F", "2i", 0.3103, 0.9224, 0.7844], ["F", "2i", 0.3448, 0.728, 0.0554], ["F", "2i", 0.4419, 0.1355, 0.6355]]}}, "notes_on_the_results": {"notes": ["Relaxed WOF₄: space group P-1, 24 atoms in the primitive cell, 13.97 Å³ per atom, 5.47 g/cm³", "Neighbours: W1 and W2 have 1 O at 1.67 Å and 5 F (4 at 1.83 to 1.93 and 1 at 2.34 to 2.35 Å) [WOF₅ octahedron, uneven bonds, angles 78 to 102°]. O1 and O2 have 1 W at 1.67 Å. F1, F2, F5, F6, F7 and F8 have 1 W at 1.83 to 1.85 Å. F3 and F4 have 2 W (1 at 1.93 and 1 at 2.34 to 2.35 Å) (166 to 171° apart).", "The strongest bonds, judged by their lengths, form separate W₄O₄F₁₆ groups, and the shortest contact between those is F–F at 2.69 Å.", "DFT ends in this structure both from the starting structure and from a learned potential's guess.", "Formation energy: −2.769 eV per atom, from bcc W (space group Im-3m), O₂ molecules and F₂ molecules.", "D3's coefficients for W aren't steady in this crystal. As its lengths go from 85% to 102%, their change moves D3's energy by 12.0 meV per atom, by the program s-dftd3. In our tests of HSE06+D3, crystals in which it moved by over 8 meV per atom typically came out 2% larger in volume than in r²SCAN+rVV10, and others 3% smaller. So this cell and its energy may be false.", "Magnetism: no moments survive from a start with parallel spins.", "Band gap (r²SCAN+D3): 4.91 eV, direct, at the zone-boundary point k = (0.5, −0.5, 0.5). The conduction bands are as low at a point near k = (0.41, −0.47, 0.28), to within 0.01 eV. Here k is in the reciprocal axes of the conventional cell."], "on_the_method": {"caveats": ["D3's coefficients for W aren't steady in this crystal. As its lengths go from 85% to 102%, their change moves D3's energy by 12.0 meV per atom, by the program s-dftd3. In our tests of HSE06+D3, crystals in which it moved by over 8 meV per atom typically came out 2% larger in volume than in r²SCAN+rVV10, and others 3% smaller. So this cell and its energy may be false.", "D3's coefficients change steeply with this crystal's size, which may have given it a false cell, energy, modulus or magnetic order."]}}, "run_times": {"this_calculation": ["The learned potential PET-MAD, first guess at the structure, which DFT may not use (24 atoms): 15 s on 4 vCPUs (AMD EPYC).", "r²SCAN+D3 single point, 2 runs (24 atoms, 36 k-points, spin-polarised): 6 to 12 s each on 16 vCPUs (AMD EPYC).", "r²SCAN+D3 relaxation, 4 runs (24 atoms): from 13 s (16 k-points, 7 steps) to 25 s (36 k-points, 8 steps) on 16 vCPUs, summing to 72 s.", "r²SCAN+D3 single point with band energies, 2 runs (24 atoms, 36 k-points): 7 s (bands at 53 k-points) and 16 s (bands at 137 k-points) on 16 vCPUs (AMD EPYC).", "s-dftd3, D3 dispersion energies at several volumes (24 atoms): 1 s on 4 vCPUs (AMD EPYC).", "Together these used 31 vCPU-minutes."]}}